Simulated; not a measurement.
{"material": "amorphous SiO₂/largely crystalline HfO₂ with an oxide layer of 50% Li and 50% Sn, at 3.6×10¹⁴ cations/cm²", "family": "thinner and thicker dipole layers between amorphous silica and largely crystalline hafnia", "design": {"dopant": "Sn", "codopant": "Li", "share": 50, "cations": 4}, "added_cations_1e14_per_cm2": {"Li": 1.81, "Sn": 1.81}, "method": "Learned potentials made this structure. NEP89 quenched the two films, and PET-MAD relaxed them, and then, with every mass set to 25 u, melted the middle of the stack at 5000 K, held it at 3200 K for 4.5 ps, cooled it to 1400 K in 9 ps and then to 100 K, and relaxed it. r²SCAN at 500 eV (PAW, Γ point, dipole correction) then relaxed it for up to 12 steps, towards 0.12 eV/Å. Atoms tagged 0 stayed where the potentials put them, and those tagged 2 moved as one body. The undoped stacks' and crystalline oxides' values were calculated beforehand in the DFT code, with the same PAW files. A threshold shift is the vacuum step of a blank, which is the same stack with a layer of HfO₂, less this stack's. The blank's layer has as many cations as this one. What HSE06 adds to the blank is taken from a blank with eight. No cell was tested for whether bonds still join the silica to the hafnia.", "check_against_measurements": "At this dose the method failed its check. With La, Al and Y, mean shifts from the blank were 0.165 V off, where predicting no shift gives 0.166, though the three came out in the measured order. From the stack with no layer, which wasn't the check's zero, they were 0.05 V off. The measured values were interpolated or scaled from other doses, and the other elements and quantities are unchecked at this one. No measured shift was compared for Li. No measured shift was compared for Sn.", "limits": "There is no silicon channel, gate metal or fixed charge, and the layer was put at the interface by hand. The potentials have no explicit long-range electrostatics. PET-MAD's energies favour large dipoles more than r²SCAN's do, so it probably exaggerates differences between layers. The slab's free faces can set its gap. The melt's height is fixed by an assumed volume for each oxide, which the added thickness mostly repeats.", "note": "This is one small glass. Its step scatters from glass to glass by 0.6 to 1.2 V, depending on the layer, so only the mean of many is a prediction. A state's shares are as the DFT code divides it among the atoms, and another division would give other shares.", "zero_of_the_shifts": "The blank only adds HfO₂ to HfO₂, which should shift nothing, yet its vacuum step lies 0.21 ± 0.05 V from that of the stack with no layer, for an unknown cause. So the zero of these shifts is unsure by about that much, and those from the blank were mostly more negative than the measured ones.", "threshold_shift_of_all_cells_V": {"mean": -0.306, "standard_error": 0.077, "cells": 124, "mean_from_the_stack_with_no_layer": -0.094}, "r2SCAN": {"vacuum_step_hafnia_less_silica_eV": -0.885, "slab_gap_eV": 3.319, "highest_filled_state_shares": {"Si": 0.0, "O": 0.95, "Hf": 0.05, "Li": 0.0, "Sn": 0.0}, "lowest_empty_state_shares": {"Si": 0.02, "O": 0.54, "Hf": 0.14, "Li": 0.01, "Sn": 0.29}, "threshold_shift_V": -0.555, "largest_force_left_eV_per_angstrom": 0.091, "dopants": {"Li": {"effective_coordination_number": 3.03, "oxygen_bond_angstrom": 1.946, "share_of_its_oxygens_on_Si": 0.5, "share_of_its_oxygens_on_Hf": 0.67}, "Sn": {"effective_coordination_number": 5.73, "oxygen_bond_angstrom": 2.075, "share_of_its_oxygens_on_Si": 0.5, "share_of_its_oxygens_on_Hf": 0.83}}, "Si_O_Si_bridges": 40, "oxygens_on_one_Si": 16, "O_O_bonds": 0}, "structure_from_the_learned_potentials": {"cell_angstrom": [10.5, 10.5, 28.0], "elements": "Si Si Si O O Si O Si O O O O O Si O Si O Si O O O Si O O Si O O O O O Si Si Si O Si Si O Si O O O O Si O Si O O O O O Si Si O O O Si Si O O O Si O O Si O O O O O O O O O O Hf O Hf Hf Hf O O Hf O O O O O O Hf Hf O Hf Hf O O Hf Hf O O Hf Hf Hf O O O Hf O Hf O Hf Hf O O O O O Hf O O Hf O O O O O O O O O O Hf O O O O O Hf O O Hf O O O Hf Li Sn O O O O Sn Li O", "tags": "011111111000010101011101111100100011001111100111110000000001000010010111211122221121122112212122121221212111221211121122111121211211222121222221111111111", "positions_angstrom": [[6.223, 4.49, 6.81], [5.892, 4.249, 9.883], [8.381, 2.675, 10.932], [1.501, 6.627, 14.245], [8.333, 3.716, 14.778], [1.475, 6.031, 10.56], [1.064, 4.991, 9.425], [9.167, 5.164, 14.687], [1.275, 6.106, 18.801], [4.187, 0.811, 6.159], [7.568, 8.087, 6.261], [6.368, 3.982, 8.338], [7.666, 4.291, 6.062], [4.827, 8.696, 12.705], [9.73, 7.758, 7.742], [3.914, 2.536, 11.304], [4.166, 2.169, 8.354], [3.585, 3.355, 14.054], [9.373, 4.705, 7.996], [8.707, 2.093, 12.402], [6.042, 0.092, 16.962], [5.638, 9.036, 16.926], [4.89, 8.663, 6.614], [8.283, 6.475, 14.517], [7.563, 8.857, 12.083], [5.743, 5.831, 10.159], [7.501, 7.532, 11.096], [7.177, 10.134, 11.159], [3.679, 10.112, 8.453], [10.27, 10.38, 7.47], [7.47, 0.124, 9.618], [9.988, 9.17, 8.484], [6.169, 7.696, 7.07], [6.127, 0.39, 8.635], [6.108, 7.38, 10.218], [1.306, 5.266, 13.433], [9.416, 6.224, 5.713], [9.2, 7.764, 6.207], [9.659, 3.534, 10.381], [1.84, 5.249, 11.912], [4.87, 8.288, 18.149], [0.332, 7.213, 10.937], [1.476, 8.414, 10.496], [8.571, 9.499, 9.161], [10.389, 3.931, 9.009], [5.037, 8.286, 11.097], [8.212, 1.539, 9.782], [7.034, 3.607, 10.865], [2.555, 7.195, 10.151], [8.92, 8.65, 12.914], [9.216, 4.729, 6.366], [3.746, 9.859, 6.833], [6.428, 7.874, 8.694], [5.076, 3.48, 6.204], [2.205, 9.547, 6.292], [0.645, 10.102, 6.136], [0.906, 2.618, 6.467], [0.977, 9.071, 9.104], [0.717, 1.18, 5.665], [4.405, 3.698, 10.267], [3.995, 2.358, 6.733], [5.842, 6.102, 6.772], [2.51, 2.918, 6.341], [4.596, 0.791, 9.116], [4.608, 1.156, 10.685], [0.59, 2.769, 8.087], [10.373, 3.712, 5.79], [1.8, 9.473, 11.617], [10.183, 8.895, 5.441], [4.003, 7.563, 13.486], [2.42, 1.977, 11.663], [4.238, 10.195, 13.105], [9.766, 4.62, 20.736], [4.896, 2.324, 16.725], [4.679, 0.68, 15.316], [4.41, 3.283, 12.673], [1.017, 0.485, 21.029], [6.266, 8.393, 22.126], [2.762, 3.147, 22.129], [6.266, 9.867, 20.737], [6.401, 8.73, 13.244], [9.657, 1.714, 18.311], [6.266, 1.895, 20.544], [2.132, 4.078, 14.158], [2.824, 0.654, 16.655], [4.514, 1.85, 22.502], [1.016, 1.855, 22.502], [4.46, 0.558, 18.957], [6.127, 1.68, 18.425], [9.766, 3.149, 22.129], [2.767, 9.87, 20.743], [8.435, 8.519, 14.973], [6.263, 3.146, 22.128], [10.075, 8.85, 15.881], [1.016, 7.103, 22.502], [9.769, 8.398, 22.13], [6.376, 6.641, 18.288], [2.766, 1.897, 20.543], [6.137, 5.108, 16.905], [4.516, 0.483, 21.028], [4.514, 5.732, 21.022], [9.139, 1.548, 14.284], [6.269, 7.144, 20.54], [4.543, 3.186, 18.878], [8.012, 1.85, 22.5], [1.018, 10.28, 16.054], [2.347, 3.476, 17.345], [2.937, 1.722, 18.372], [8.017, 7.1, 22.495], [1.015, 5.736, 21.026], [4.207, 4.396, 17.32], [1.012, 4.297, 22.555], [3.0, 6.131, 16.71], [10.117, 3.628, 18.232], [3.237, 1.785, 14.368], [4.514, 4.291, 22.55], [0.876, 4.825, 17.382], [7.525, 2.787, 17.348], [9.772, 1.899, 20.545], [2.767, 8.396, 22.128], [10.038, 1.262, 16.366], [10.189, 4.969, 13.406], [6.967, 8.07, 16.746], [7.979, 0.766, 18.918], [8.014, 4.293, 22.551], [7.983, 5.85, 18.904], [9.768, 9.87, 20.742], [4.646, 9.047, 15.638], [4.55, 4.163, 15.106], [6.265, 4.617, 20.736], [2.887, 7.354, 18.39], [2.105, 9.505, 14.525], [4.517, 7.098, 22.495], [2.765, 7.147, 20.542], [9.776, 7.149, 20.543], [2.09, 8.564, 17.024], [8.015, 5.732, 21.024], [1.002, 0.885, 18.735], [2.763, 4.619, 20.74], [8.016, 0.482, 21.029], [4.518, 9.54, 22.553], [8.014, 9.542, 22.554], [1.018, 9.545, 22.559], [2.867, 7.741, 15.119], [8.407, 4.412, 17.875], [2.23, 0.4, 12.94], [6.197, 1.762, 14.564], [4.471, 5.886, 18.831], [8.16, 10.473, 14.676], [10.049, 5.285, 16.031], [6.495, 3.38, 15.66], [9.323, 6.942, 12.069], [0.517, 0.862, 14.022]]}, "structure_after_r2SCAN": {"cell_angstrom": [10.5, 10.5, 28.0], "elements": "Si Si Si O O Si O Si O O O O O Si O Si O Si O O O Si O O Si O O O O O Si Si Si O Si Si O Si O O O O Si O Si O O O O O Si Si O O O Si Si O O O Si O O Si O O O O O O O O O O Hf O Hf Hf Hf O O Hf O O O O O O Hf Hf O Hf Hf O O Hf Hf O O Hf Hf Hf O O O Hf O Hf O Hf Hf O O O O O Hf O O Hf O O O O O O O O O O Hf O O O O O Hf O O Hf O O O Hf Li Sn O O O O Sn Li O", "tags": "011111111000010101011101111100100011001111100111110000000001000010010111211122221121122112212122121221212111221211121122111121211211222121222221111111111", "positions_angstrom": [[6.223, 4.49, 6.81], [5.894, 4.247, 9.878], [8.379, 2.661, 10.887], [1.524, 6.588, 14.11], [8.375, 3.68, 14.592], [1.563, 6.002, 10.5], [1.081, 4.978, 9.385], [9.22, 5.112, 14.5], [1.376, 5.96, 18.601], [4.187, 0.811, 6.159], [7.568, 8.087, 6.261], [6.368, 3.982, 8.338], [7.666, 4.291, 6.062], [4.881, 8.668, 12.645], [9.73, 7.758, 7.742], [3.896, 2.551, 11.236], [4.166, 2.169, 8.354], [3.595, 3.314, 13.976], [9.373, 4.705, 7.996], [8.722, 2.033, 12.322], [6.124, -0.012, 16.773], [5.71, 8.935, 16.759], [4.89, 8.663, 6.614], [8.373, 6.445, 14.299], [7.611, 8.867, 12.032], [5.771, 5.823, 10.18], [7.544, 7.536, 11.055], [7.191, 10.154, 11.138], [3.679, 10.112, 8.453], [10.27, 10.38, 7.47], [7.476, 0.136, 9.597], [9.988, 9.17, 8.484], [6.169, 7.696, 7.07], [6.127, 0.39, 8.635], [6.142, 7.368, 10.205], [1.359, 5.217, 13.312], [9.416, 6.224, 5.713], [9.2, 7.764, 6.207], [9.654, 3.546, 10.375], [1.981, 5.195, 11.824], [4.954, 8.18, 17.979], [0.44, 7.179, 10.942], [1.553, 8.377, 10.44], [8.571, 9.499, 9.161], [10.389, 3.931, 9.009], [5.073, 8.3, 11.038], [8.221, 1.553, 9.71], [7.019, 3.575, 10.855], [2.614, 7.166, 10.031], [8.992, 8.673, 12.82], [9.216, 4.729, 6.366], [3.746, 9.859, 6.833], [6.428, 7.874, 8.694], [5.076, 3.48, 6.204], [2.205, 9.547, 6.292], [0.645, 10.102, 6.136], [0.906, 2.618, 6.467], [0.977, 9.071, 9.104], [0.717, 1.18, 5.665], [4.388, 3.719, 10.21], [3.995, 2.358, 6.733], [5.842, 6.102, 6.772], [2.51, 2.918, 6.341], [4.596, 0.791, 9.116], [4.622, 1.167, 10.677], [0.59, 2.769, 8.087], [10.373, 3.712, 5.79], [1.975, 9.433, 11.527], [10.183, 8.895, 5.441], [4.042, 7.506, 13.36], [2.411, 1.969, 11.584], [4.295, 10.165, 13.052], [9.87, 4.479, 20.526], [5.002, 2.244, 16.56], [4.745, 0.587, 15.144], [4.408, 3.284, 12.592], [1.121, 0.344, 20.819], [6.37, 8.252, 21.916], [2.866, 3.006, 21.919], [6.37, 9.726, 20.527], [6.451, 8.697, 13.19], [9.748, 1.646, 18.129], [6.369, 1.754, 20.334], [2.14, 4.037, 14.106], [2.969, 0.548, 16.482], [4.618, 1.709, 22.292], [1.12, 1.714, 22.292], [4.571, 0.456, 18.755], [6.245, 1.567, 18.229], [9.869, 3.008, 21.919], [2.871, 9.729, 20.533], [8.529, 8.466, 14.884], [6.366, 3.005, 21.918], [10.162, 8.782, 15.798], [1.12, 6.962, 22.292], [9.873, 8.257, 21.92], [6.489, 6.538, 18.099], [2.87, 1.756, 20.333], [6.235, 5.02, 16.707], [4.619, 0.342, 20.818], [4.617, 5.591, 20.812], [9.2, 1.468, 14.188], [6.373, 7.003, 20.33], [4.636, 3.079, 18.71], [8.115, 1.71, 22.29], [1.108, 10.198, 15.991], [2.457, 3.378, 17.155], [3.053, 1.632, 18.186], [8.12, 6.959, 22.285], [1.119, 5.596, 20.816], [4.301, 4.306, 17.165], [1.116, 4.156, 22.345], [3.073, 6.055, 16.522], [10.246, 3.548, 18.012], [3.272, 1.74, 14.26], [4.618, 4.15, 22.34], [0.994, 4.737, 17.138], [7.636, 2.695, 17.146], [9.876, 1.758, 20.335], [2.87, 8.255, 21.918], [10.141, 1.205, 16.196], [10.251, 4.91, 13.227], [7.057, 7.99, 16.574], [8.084, 0.655, 18.709], [8.118, 4.152, 22.341], [8.076, 5.717, 18.696], [9.872, 9.729, 20.532], [4.709, 8.941, 15.484], [4.597, 4.108, 14.987], [6.369, 4.476, 20.526], [2.971, 7.246, 18.221], [2.144, 9.451, 14.419], [4.621, 6.957, 22.285], [2.868, 7.006, 20.332], [9.88, 7.008, 20.333], [2.158, 8.493, 16.912], [8.118, 5.591, 20.814], [1.094, 0.754, 18.487], [2.866, 4.478, 20.53], [8.119, 0.341, 20.819], [4.622, 9.399, 22.343], [8.118, 9.401, 22.344], [1.122, 9.404, 22.349], [2.913, 7.676, 14.983], [8.555, 4.347, 17.588], [2.274, 0.377, 12.851], [6.255, 1.704, 14.394], [4.578, 5.782, 18.639], [8.215, 10.407, 14.62], [10.084, 5.21, 15.858], [6.566, 3.308, 15.486], [9.358, 6.929, 12.023], [0.554, 0.805, 13.85]]}, "run_times": ["melt and quench of 2 cells with the learned potential PET-MAD, 64 runs (153 atoms): 2,410 to 6,810 s each on 4 vCPUs (AMD EPYC, Intel Xeon).", "r²SCAN relaxation, 128 runs (153 atoms): 100 to 807 s each on 16 vCPUs (AMD EPYC, Intel Xeon).", "HSE06 single point, 4 runs (153 atoms): 536 to 932 s each on 16 vCPUs (AMD EPYC, Intel Xeon)."]}